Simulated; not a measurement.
{"formula": "RuB2", "space_group": "P6_3/mmc", "property": "plasma frequency and Fermi velocity", "method": {"name": "r²SCAN", "program": "The DFT code and BoltzTraP2 26.3.1", "known_error": "In our tests on 28 metals, its plasma frequencies missed the measured ones by 13% in the median and were mostly too high, most of all in the magnets Fe and FeSn, at 1.7 and 2.6 times the measured."}, "notes": ["BoltzTraP2 interpolated the bands from 1840 irreducible k-points. The sums over the Fermi surface are at 300 K, without spin–orbit coupling. The plasma frequency is Drude's, unscreened. All electrons are taken to have one mean free path λ, which isn't calculated. Correlations that make electrons heavier are left out."], "values": {"plasma_frequency_eV": 3.7, "rms_fermi_velocity_1e5_m_per_s": 3.45, "resistivity_times_mean_free_path_1e-16_ohm_m2": 15.8, "lowest_plasma_frequency_eV": 2.17, "highest_plasma_frequency_eV": 5.62, "resistivity_times_mean_free_path_along_best_axis_1e-16_ohm_m2": 7.64, "resistivity_times_mean_free_path_along_worst_axis_1e-16_ohm_m2": 33.6}, "structure": {"cell": {"a": 2.913, "c": 7.24}, "sites": [["Ru", "2c", "1/3", "2/3", 0.25], ["B", "4f", "1/3", "2/3", 0.5528]], "relaxed_in": "r²SCAN", "starting_structure": "a calculated one from the Alexandria database"}, "ground_state": {"method": "r²SCAN", "program": "dft", "energy_above_hull_meV_per_atom": 16, "magnetic_order": "none"}, "notes_on_the_results": {"notes": ["The plasma frequency is 2.17 eV in the ab plane and 5.62 along c, with a root mean square of 3.70. On their own k-mesh, these sums have 0.39 states per eV and atom at the Fermi level.", "The resistivity times λ is 33.6 × 10⁻¹⁶ Ω m² in the ab plane and 7.64 along c, with a harmonic mean of 15.8.", "The remaining notes are on the crystal's structure and ground state.", "The crystal lies 16 meV per atom above another structure of this formula, a measured one (COD 1510818) in space group Pmmn."]}, "run_times": {"this_property": ["r²SCAN single point with band energies, 6 runs (6 atoms, 1,176 k-points): from 7 s (bands at 120 k-points) to 20 s (bands at 320 k-points) on 4 vCPUs, summing to 65 s.", "r²SCAN single point with band energies (6 atoms, 1,176 k-points, bands at 1,840 k-points): 9 s on 16 vCPUs (AMD EPYC).", "BoltzTraP2, band interpolation and Boltzmann transport, 4 runs (6 atoms): from 5 s (3 bands, 120 irreducible k-points) to 35 s (4 bands, 1,840 irreducible k-points) on 4 vCPUs (AMD EPYC), summing to 53 s.", "Together these used 10 vCPU-minutes."]}}